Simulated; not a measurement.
{"step": "Al(CH3)F* → AlF* + CH3*", "face": "Rh(100)", "about": "Part of a network of reactions for the thermal atomic layer deposition of Rh on itself. The slab was cut from the crystal at rev-vdW-DF2's lattice (a = 3.811 Å), and is 7.6 Å thick, with its lowest 60% of atoms held. In rev-vdW-DF2 its surface energy is 14% above that of the lowest face that was tried, (111). In rev-vdW-DF2's tests of this slab with Cl, CO and an adatom, a finer k-mesh than the energies' moved an energy of adsorption by up to 0.01 eV (0.6%), a wider cell (where the site was the same) by 0.007 eV (0.4%), and more held layers by 0.02 eV (1.1%), where the percentages are of those energies' mean size.", "method": "Plane-wave PAW DFT in our DFT code. rev-vdW-DF2 made the structures and vibrations, from starts that learned potentials proposed, and r²SCAN+rVV10, optB88-vdW and RPBE are single points on those structures. optB88-vdW is close kin to rev-vdW-DF2, so their agreement shows little, and RPBE has no dispersion, so it binds large fragments too weakly. A star marks what is adsorbed. Each fragment is alone in its cell on a clean face, where a film that grows is crowded and rough. Energies are electronic, with no zero-point energy unless they say so. The slab is Rh80, with its lowest 48 atoms held, in a cell of 1.16 nm² by 25 Å, with a dipole correction. Its k-mesh is 2×2 shifted for structures and 3×3 for energies, which are extrapolated from a Gaussian smearing of 0.2 eV. Each energy had a search for lower electronic states. rev-vdW-DF2's also tested for a magnet, and the other methods have spin only where it found one. Wavenumbers are with the slab held still, so by the reduced mass the stretch of a bond to one of its atoms is too low, by up to about half where that atom is much the lighter. Reactants and products are each at their lowest found, and apart, from runs that aren't among those timed here. Atoms count as bonded within 1.22 times the sum of their covalent radii plus 0.1 Å, and hollows of different stacking aren't told apart.", "search": "The learned potential PET-MAD began 18 scans and 40 guesses with the bonds half made, and refined the lowest, which it also tried at 24 other places. Another learned potential climbed from 32 copies of the lowest tops. DFT tried 3 of the lowest paths, and a lower one may exist. Moves between sites and conformers are taken to be faster than the step. One calculator jumped between all these structures, which is the likely cause of any warning on its trajectory's energy.", "known_errors": ["Against 15 barriers of small molecules on Ru, Rh, Ir and NiAl, derived from measurements (three are those of functionals that match molecular beams, one of them RPBE), the mean absolute error was 0.41 eV (46% of the mean size) in rev-vdW-DF2, 0.50 (55%) in r²SCAN+rVV10, 0.35 (39%) in optB88-vdW and 0.16 (18%) in RPBE. On average rev-vdW-DF2 put the 7 from the gas 0.56 eV (77%) too low, the 5 splittings on the surface 0.29 eV (31%) too low and the 3 recombinations 0.28 eV (22%) too high. In rev-vdW-DF2, 29 differences between them of over 0.2 eV (0.87 on average) were 58% off, and 86% had the right sign. So rev-vdW-DF2 missed our pass mark (0.2 eV and 25%, with differences under 50% off and 85% right in sign). RPBE met it. Trends between faces are barely tested. No measured case had a halogen, a precursor or a large ligand, or was on Mo or a silicide.", "In all 26 whole reactions that were checked against tabulated enthalpies (of metal halides, carbonyls and RuO₄), all four methods put the way from the gaseous precursor to the film too far uphill, by a mean 1.6 to 1.9 eV a molecule (47% to 57% of the mean size). Their spread doesn't show this error, and how it's shared among the steps is unknown.", "A random 162 steps were searched again on PET-MAD alone, about three times as hard and from another seed. In rev-vdW-DF2 its top was over 0.1 eV lower (about 14% of a typical barrier) in 24, and that much higher in 11. Only 10 of the lower ones were converged saddles that lead to the products, and those were at most 0.5 eV lower.", "As a test of the program alone, VASP made r²SCAN+rVV10 single points on the same structures for 1099 steps of smaller fragments without spin. Its barriers differed from our DFT code's by a mean 0.004 eV (0.6% of their mean size), and by at most 0.03."], "outcome": "In DFT a rough band between a minimum of the reactants and one of the products showed no saddle above both, so the top is the highest minimum on it.", "top_above_the_reactants_eV": {"rev-vdW-DF2": 0.0, "r²SCAN+rVV10": 0.0, "optB88-vdW": 0.0, "RPBE": 0.0, "range": "0.00 eV, of values near zero (0.00 eV without RPBE)"}, "reaction_energy_eV": {"rev-vdW-DF2": -0.63, "r²SCAN+rVV10": -0.59, "optB88-vdW": -0.65, "RPBE": -0.67, "range": "0.08 eV, 13% of their mean size (0.06 eV without RPBE)", "signs": "agree"}, "rates": {"about": "By transition-state theory, at kT/h over the highest in free energy of the top and the two sides, with no tunnelling, diffusion or count of equivalent paths. Where two fragments meet, a constant is per site, and is to be multiplied by both coverages. The adsorbate's atoms vibrate harmonically on a rigid slab, with imaginary modes and those under 50 cm⁻¹ raised to that, which understates the entropy of what is loosely bound.", "°C": [200, 300, 400], "forward": {"rev-vdW-DF2_zero_point_change_to_the_top_eV": 0.0, "rev-vdW-DF2_prefactor_over_the_top_at_300_°C_per_s": "9.6e+12", "log10_rate_constant_per_s": {"rev-vdW-DF2": [12.9, 13.0, 13.1], "r²SCAN+rVV10": [12.9, 13.0, 13.1], "optB88-vdW": [12.9, 13.0, 13.0], "RPBE": [12.9, 13.0, 13.0], "range": [0.0, 0.0, 0.1], "range_without_RPBE": [0.0, 0.0, 0.1]}}, "backward": {"rev-vdW-DF2_zero_point_change_to_the_top_eV": -0.03, "rev-vdW-DF2_prefactor_over_the_top_at_300_°C_per_s": "1.8e+13", "log10_rate_constant_per_s": {"rev-vdW-DF2": [6.8, 8.0, 8.8], "r²SCAN+rVV10": [7.1, 8.3, 9.1], "optB88-vdW": [6.5, 7.8, 8.7], "RPBE": [6.3, 7.6, 8.5], "range": [0.8, 0.7, 0.6], "range_without_RPBE": [0.6, 0.5, 0.4]}}}, "in_rev-vdW-DF2": {"apart": {"Al(CH3)F*": "Al to 4 Rh; C to 2 Rh", "AlF*": "Al to 4 Rh", "CH3*": "C to 2 Rh; H to 1 Rh"}, "along_the_path": {"before": {"eV_against_the_top_on_the_structures_mesh": 0.0, "parting_Al1–C2_Å": 2.25, "bonded": "Al to 4 Rh; C to 2 Rh"}, "top": {"eV_against_the_top_on_the_structures_mesh": 0.0, "parting_Al1–C2_Å": 2.25, "bonded": "Al to 4 Rh; C to 2 Rh"}, "after": {"eV_against_the_top_on_the_structures_mesh": -0.55, "parting_Al1–C2_Å": 3.11, "bonded": "Al to 4 Rh; C to 2 Rh; H to 1 Rh"}}, "at_the_top": {"bonds_to_the_slab_Å": {"Al1–Rh(s)": [2.48, 2.48, 2.63, 2.64], "C2–Rh(s)": [2.31, 2.36]}, "own_bonds_Å": {"Al1–C2": 2.25, "C2–H3": 1.11, "C2–H4": 1.12, "C2–H5": 1.13, "Al1–F6": 1.67}, "bader_charge_e": 0.86, "bader_charges_e": {"Al1": 2.13, "C2": -0.56, "H3": 0.07, "H4": 0.05, "H5": 0.04, "F6": -0.87}, "work_function_eV": {"clean": 5.37, "with_it": 5.55}, "d_band_centre_of_the_bonded_atoms_when_clean_eV": -1.69, "largest_move_of_a_slab_atom_Å": 0.12, "wavenumbers_cm-1": "66 83 90 163 183 225 268 275 331 415 633 790 1151 1290 1322 2630 2677 2924", "structure_Å": "Al1 0.00 0.00 1.73; C2 -2.24 -0.02 1.89; H3 -1.83 -0.03 2.92; H4 -2.98 -0.87 1.86; H5 -2.89 0.90 1.83; F6 0.38 0.01 3.36; Rh(s) 1.13 -1.35 -0.01; Rh(s) 1.13 1.37 -0.01; Rh(s) -1.58 -1.36 0.12; Rh(s) -1.58 1.38 0.12"}}, "notes": ["Another path has a saddle in rev-vdW-DF2, at +0.32 eV from this top."], "run_times": ["a search for a fragment's poses with the learned potential PET-MAD (86 atoms): 615 s on 16 vCPUs (AMD EPYC).", "a search for a step's saddles with the learned potential PET-MAD (86 atoms): 810 s on 16 vCPUs (AMD EPYC).", "rev-vdW-DF2 search for a saddle and its ends in our DFT code, with the learned potential PET-MAD choosing the steps, 2 runs (86 atoms): 1,372 to 2,238 s each on 16 vCPUs (Intel Xeon).", "rev-vdW-DF2 relaxation of a slab in our DFT code (80 atoms): 67 s on 16 vCPUs (Intel Xeon).", "rev-vdW-DF2 single point on a slab in our DFT code, with a search for lower electronic states, 3 runs (80 to 86 atoms): 36 to 529 s each on 16 vCPUs (AMD EPYC).", "r²SCAN+rVV10 single point on a slab in our DFT code, with a search for lower electronic states, 2 runs (80 to 86 atoms): 157 to 285 s each on 16 vCPUs (AMD EPYC).", "optB88-vdW single point on a slab in our DFT code, with a search for lower electronic states, 2 runs (80 to 86 atoms): 95 to 129 s each on 16 vCPUs (AMD EPYC, Intel Xeon).", "RPBE single point on a slab in our DFT code, with a search for lower electronic states, 2 runs (80 to 86 atoms): 104 to 153 s each on 16 vCPUs (Intel Xeon).", "searches for saddles and their ends with a learned potential, and not DFT (86 atoms): 19 s on one shared H100.", "rev-vdW-DF2 force constants of an adsorbate by finite differences in our DFT code (86 atoms): 2,294 s on 16 vCPUs (Intel Xeon)."]}